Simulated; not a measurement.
{"formula": "Ti4RhN2", "space_group": "Cmcm", "property": "Bader charges", "method": {"name": "r²SCAN, with Bader's analysis of the density", "program": "our DFT code", "known_error": "In our tests on over 100 crystals, our DFT code's and VASP's mean charges of an element differed by 0.01 e in the median, and by about 0.3 e at most, in perchlorates, where our DFT code's match a calculation with all the electrons."}, "notes": ["Sites are numbered by element in the order of the structure's list, and are given only where an element's atoms differ by 0.05 e or more.", "A Bader charge is not an oxidation state: in a salt it's usually smaller, and in an alloy it also counts how the atoms share the space.", "Our own script averages the atoms' charges, and gives any maximum of the density on a bond between two like atoms of a non-metal or metalloid to those atoms.", "Electrons between the atoms, as in an electride, count as an atom's unless the density has a maximum there."], "values": {"mean_charges_e": {"Ti": 1.45, "Rh": -2.06, "N": -1.88}, "charges_of_unlike_sites_e": {"Ti1": 1.64, "Ti2": 1.14, "Ti3": 1.51}, "mean_basin_volumes_Å3": {"Ti": 9.7, "Rh": 23.3, "N": 11.8}}, "structure": {"cell": {"a": 3.017, "b": 10.379, "c": 10.971}, "sites": [["Ti", "4a", 0, 0, 0], ["Ti", "4c", 0, 0.4176, 0.25], ["Ti", "8f", 0, 0.2632, 0.6054], ["Rh", "4c", 0, 0.1072, 0.25], ["N", "8f", 0, 0.3662, 0.0589]], "relaxed_in": "r²SCAN", "starting_structure": "a calculated one from the Alexandria database"}, "ground_state": {"method": "r²SCAN", "program": "our DFT code", "energy_above_hull_meV_per_atom": 31, "magnetic_order": "none"}, "run_times": {"this_property": ["Our DFT code, r²SCAN single point with Bader charges (14 atoms, 576 k-points): 14 s on 16 vCPUs (AMD EPYC)."]}}